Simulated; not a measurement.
{"property": "capture of carriers at a defect's level", "host": "4H-SiC", "formula": "SiC", "space_group": "P6_3mc", "defect": "Ga on a site of Si next to Mg on a site of Si", "symbol": "Ga_Si–Mg_Si", "level": "(-1/-2)", "lies_on": "the hexagonal site of Si and the quasi-cubic site of Si", "series": ["Capture at the levels of Ga_Si–Mg_Si in 4H-SiC", "Capture at the (-1/-2) level of Ga_Si in 4H-SiC, alone and with a neighbouring defect", "Capture at the (-1/-2) level of Mg_Si in 4H-SiC, alone and with a neighbouring defect"], "method": "Every value is calculated by DFT, and not measured, in our plane-wave PAW DFT code. Each is under its method's name: the screened hybrid HSE06; DD-r²SCAN, which is r²SCAN with a share of 1/ε∞ = 0.151 of unscreened exact exchange; the middle-range hybrid HISS; or plain r²SCAN, whose gap is too narrow. The cell has 160 sites, on r²SCAN's lattice, with a shifted 2×2×2 k-mesh and smooth cutoffs centred on 390 eV (HSE06, DD-r²SCAN, HISS and r²SCAN). Each charge's start came from a search of many sites, shapes and spins in r²SCAN and HSE06, on an earlier build. HSE06 relaxed those starts. To find two states that a downhill path joins, one charge's structure is then given the other charge and relaxed. Each method relaxed both states at those spins, and followed each along the line through the minima, with closed shells kept unpolarised. Lower electronic states were searched for at both minima's structures, and not at the other points. The points take a looser SCF tolerance than the default, which moved a test's energy by under 0.2 meV. Where the carrier leaves its orbital on the defect, the difference of the two curves is extended as a straight line. Levels have Kumagai and Oba's correction (Phys. Rev. B 89, 195205), and count from that method's own band edges. The ions beyond the cell are added, as a second vibration that a point charge displaces, to the relaxation energies, Huang–Rhys factors, light, barriers and cross-sections. Cross-sections follow Alkauskas, Yan and Van de Walle (Phys. Rev. B 90, 075202), on each method's anharmonic curves. All take HSE06's electron–phonon coupling with the bands within 26 meV of the edge, uncorrected for the cell's charge, and a point charge's Sommerfeld factor at HSE06's harmonic mean mass. That analysis is by our own code. There is no spin–orbit coupling, dispersion term, vibrational entropy or narrowing of the gap by vibrations.", "lab_check": {"result": "This kind missed most of the marks that were set before it was compared with measurements. Only its levels passed. The figures are HSE06's, mostly for Si, Ge and GaN, and no gate oxide or silicon nitride was checked.", "levels": "Passed in HSE06 and DD-r²SCAN, and missed in the other two. 55 of 57 were found, and missed by 0.13 eV on average (10% of the gap), and by up to 0.67. DD-r²SCAN's missed by 0.13, HISS's by 0.18 and r²SCAN's by 0.28. Differences within a host missed by 0.14 eV, which is 90% of their mean size, though those over 0.2 eV had the right sign in 93% of pairs. The only three in oxides (Ga₂O₃ and ZnO) were all about 0.4 eV too shallow (34 to 71% of their depth). HSE06's gaps of GaN and AlN are 8% too narrow, and the other hybrids' 5 to 16% too wide. Oxides' gaps may be further off.", "relaxation_energies": "Missed. 20 were too large by 0.17 eV on average (53% of the measured mean), as an offset and not a factor, and the other hybrids' were larger still. In GaN about 0.07 eV of that comes from how the measured ones are defined. Changes within a host were good to 28%, and those over 0.1 eV had the right sign in 96% of pairs. Ten phonon energies were 37% too low, largely as they leave out the ions beyond the cell.", "light": "Missed. All 16 energies were too low, by 0.45 eV on average (17%; DD-r²SCAN's missed by 12% and HISS's by 11%) and by up to 1.3 in ZnO, though changes over 0.2 eV within a host all had the right sign. Ten widths in GaN were within 11% on average, but their order was unreliable.", "cross_sections": "Missed badly. 30 of 44 got a value. The 16 that release under three times their relaxation energy were off by a median factor of 10, and by up to 10⁵. The other 14 were off by a median factor of about 6,000, and by up to 10¹⁰ or more, nearly all too low, as were all 7 at attractive centres.", "barriers": "Missed. The cross-sections' own had a value for only 11, which missed by 0.02 eV on average, or as much as their size. Of the 16 classical barriers on the curves, 8 were under 0.1 eV, and the rest were 0.12 to 2.3 eV. So a high barrier or a small cross-section here doesn't show that the real capture is slow."}, "known_error": "A random sample, of 69 levels of 25 defects, was repeated in HSE06 in a cell about twice as large, at one k-point. In gaps over 2 eV the levels moved by 0.3% of the gap on average, the relaxation energies by 1.5% of their mean and the barriers by 5% of theirs. In narrower gaps those were 1.3%, 7% and 27%, the last mostly in a few cases. Cross-sections typically moved under twofold, but at worst by over 10⁵ (in Ge). By the later, fuller set of those repeats, about one in nine distances between the minima, and one in seven Huang–Rhys factors, moved by 10% or more. Searching 26 crossings in all coordinates changed their barriers by about 20% of their mean, and lowered 5 by over 0.1 eV. In a small cell, VASP's HSE06 repeated 172 sums of the two relaxation energies to 0.3% of their mean in the wider gaps, and to 0.5% in the narrower. In one more it ended in another electronic state, and was 55% higher. A barrier that rests on an extended curve is rough. Searching 61 defects again, with three times the random moves, found a lower state at 7 of their 183 stable charges (4%).", "definitions": "Q is the mass-weighted distance along the straight line from the higher charge's minimum (x = 0) to the lower's (x = 1). A charge's relaxation energy is its energy at the other's structure above its own minimum. Its phonon energy is from the cell's curvature along Q about that minimum, and its Huang–Rhys factor counts the phonons in its relaxation. A barrier on the curves is the least classical energy at which the two states meet, with the carrier at its band's edge. Tunnelling or a crossing off the line can make a real activation energy far lower, and a repulsive centre's field adds to it. Marcus's is (released − λ)²/4λ, for the mean relaxation energy λ, where the two are within twofold. A capture is inverted if it releases more than the final charge's relaxation energy. Light's energies are vertical ones, between the level and that band's edge. They're given where they lie in the gap and both charges keep the carrier on the defect, and don't show that it glows. A width is at half height, for a Gaussian. It takes one vibration along the line for all those in the cell, and so is narrower than they would give wherever soft and stiff ones both take part. A cross-section is for direct capture by many phonons alone, into one final structure, and is the coefficient over √(3kT/m), with the density-of-states mass. It leaves out capture through excited or hydrogen-like states, other vibrations, Auger capture and light, so a real one can be far larger. The carrier is taken to be in its band, though many oxides trap holes by themselves. A host's atom between the sites, with an empty site beside it, has sometimes just swung aside by about 1 Å, with its bonds whole. A small v is a vacancy.", "notes_with_values_in_HSE06_unless_they_name_another_method": ["Some of these results are doubtful; see the notes after them."], "band_gap_eV": {"HSE06": 3.14, "DD-r²SCAN": 3.5, "HISS": 3.68, "r²SCAN": 2.61}, "level_above_valence_band_eV": {"HSE06": 1.02, "DD-r²SCAN": 1.17, "HISS": 1.26, "r²SCAN": 0.75}, "distance_between_the_minima_u½Å": {"HSE06": 0.73, "DD-r²SCAN": 0.76, "HISS": 0.83, "r²SCAN": 0.59}, "longest_move_of_an_atom_Å": {"HSE06": 0.07, "DD-r²SCAN": 0.07, "HISS": 0.08, "r²SCAN": 0.05}, "part_of_each_relaxation_energy_from_ions_beyond_the_cell_eV": 0.09, "states": [{"charge": -1, "net_spin_μB": 2, "structure_in_HSE06": "One Ga lies on a 4-fold site of Si, with 4 C at 1.98 to 1.99 Å. Those two atoms are 3.06 Å apart.", "relaxation_energy_eV": {"HSE06": 0.3, "DD-r²SCAN": 0.32, "HISS": 0.42, "r²SCAN": 0.18}, "phonon_energy_meV": {"HSE06": 60, "DD-r²SCAN": 61, "HISS": 64, "r²SCAN": 54}, "Huang_Rhys_factor": {"HSE06": 4.3, "DD-r²SCAN": 4.6, "HISS": 5.9, "r²SCAN": 2.5}}, {"charge": -2, "net_spin_μB": 1, "structure_in_HSE06": "One Mg lies on a 4-fold site of Si, with 4 C at 2.07 to 2.15 Å. One Ga lies on a 4-fold site of Si, with 4 C at 1.98 to 2.00 Å. Those two atoms are 3.08 Å apart.", "relaxation_energy_eV": {"HSE06": 0.37, "DD-r²SCAN": 0.4, "HISS": 0.48, "r²SCAN": 0.27}, "phonon_energy_meV": {"HSE06": 67, "DD-r²SCAN": 68, "HISS": 70, "r²SCAN": 66}, "Huang_Rhys_factor": {"HSE06": 4.9, "DD-r²SCAN": 5.2, "HISS": 6.3, "r²SCAN": 3.4}}], "electron_capture": {"reaction": "Ga_Si–Mg_Si(-1) + e⁻ → Ga_Si–Mg_Si(-2)", "centre": "repulsive", "energy_released_eV": {"HSE06": 2.12, "DD-r²SCAN": 2.33, "HISS": 2.42, "r²SCAN": 1.85}, "barrier_rests_on_an_extended_curve_in": "HSE06, DD-r²SCAN, HISS and r²SCAN", "Marcus's_barrier_eV": {"HSE06": 2.41, "DD-r²SCAN": "over 2.5", "HISS": 2.16, "r²SCAN": "over 2.5"}, "emitted_light_eV": {"HSE06": 1.76, "DD-r²SCAN": 1.94, "HISS": 1.94, "r²SCAN": 1.59}, "its_width_at_0_K_eV": {"HSE06": 0.41, "DD-r²SCAN": 0.42, "HISS": 0.46, "r²SCAN": 0.36}, "absorbed_light_that_frees_the_carrier_eV": {"HSE06": 2.42, "DD-r²SCAN": 2.66, "HISS": 2.84, "r²SCAN": 2.04}, "doubts_on_the_cross_section": "In HSE06 the capture releases over three times its relaxation energy, where one vibration gives far too little, and other routes usually take over.", "direct_multiphonon_cross_section_at_300_K_cm²": {"HSE06": "under 1e-24", "DD-r²SCAN": "under 1e-24", "HISS": "under 1e-24", "r²SCAN": "under 1e-24"}, "in_HSE06": {"coupling_eV_per_u½Å": 0.014, "coupling_taken_at": "Ga_Si–Mg_Si(-1)", "Sommerfeld_factor_at_300_K": 0.014}}, "hole_capture": {"reaction": "Ga_Si–Mg_Si(-2) + h⁺ → Ga_Si–Mg_Si(-1)", "centre": "attractive", "energy_released_eV": {"HSE06": 1.02, "DD-r²SCAN": 1.17, "HISS": 1.26, "r²SCAN": 0.75}, "barrier_rests_on_an_extended_curve_in": "HSE06, DD-r²SCAN, HISS and r²SCAN", "barrier_on_the_curves_eV": {"HSE06": "0.4 to 0.8, by where the extension begins"}, "Marcus's_barrier_eV": {"HSE06": 0.35, "DD-r²SCAN": 0.46, "HISS": 0.37, "r²SCAN": 0.31}, "emitted_light_eV": {"HSE06": 0.72, "DD-r²SCAN": 0.85, "HISS": 0.84, "r²SCAN": 0.57}, "its_width_at_0_K_eV": {"DD-r²SCAN": 0.32, "HISS": 0.4, "r²SCAN": 0.27}, "absorbed_light_that_frees_the_carrier_eV": {"HSE06": 1.38, "DD-r²SCAN": 1.56, "HISS": 1.74, "r²SCAN": 1.02}, "doubts_on_the_cross_section": "An attractive centre often captures much faster through its hydrogen-like states.", "direct_multiphonon_cross_section_at_300_K_cm²": {"DD-r²SCAN": 2.4e-16, "HISS": 1.8e-15, "r²SCAN": 3.5e-15}, "its_range_among_the_hybrids_in_decades": 0.9, "in_HSE06": {"coupling_eV_per_u½Å": 0.13, "coupling_taken_at": "Ga_Si–Mg_Si(-1)", "Sommerfeld_factor_at_300_K": 27.0}}, "agreement_between_methods": {"the_level_lies": {"in the gap's lower half": "HSE06, DD-r²SCAN, HISS and r²SCAN"}, "the_lower_barrier_on_the_curves_is": {"the hole's": "DD-r²SCAN, HISS and r²SCAN"}, "the_electron's_capture_is": {"inverted": "HSE06, DD-r²SCAN, HISS and r²SCAN"}, "the_hole's_capture_is": {"inverted": "HSE06, DD-r²SCAN, HISS and r²SCAN"}, "range_of_λ_among_the_hybrids_as_percent_of_its_mean": 31}, "atoms_in_HSE06": {"orbital_that_takes_the_carrier": "By Löwdin's projections at x = 0.5 and one k-point, which can make like atoms differ, it has 46% on C7 (mostly p), 8% on C6 (mostly p), 7% on C5 (mostly p) and 5% on C9 (mostly p), and 7% on the half of the atoms that is furthest from the defect.", "bonds_and_near_distances_that_change_most_Å_from_-1_to_-2": ["C7–Mg1 2.161 → 2.065", "Si1–C7 1.873 → 1.824", "C7–Si3 1.855 → 1.810", "Si2–C7 1.853 → 1.815", "C1–Mg1 2.111 → 2.147", "C8–Si3 1.882 → 1.907"], "columns": "atom | place at x = 0, in Å from the defect's middle | move to x = 1, in Å | moments at x = 0 and 1, in μB | Bader charges likewise", "nearest_atoms": ["Mg1 | -0.01 0.89 1.25 | 0.03 0.03 0.01 | 0.12 0.06 | 1.62 1.63", "Ga1 | 0.01 -0.89 -1.25 | 0.00 0.01 0.00 | 0.04 0.03 | 1.32 1.31", "C1 | 0.02 -1.16 0.72 | -0.01 0.00 0.00 | 0.46 0.47 | -2.23 -2.21", "C2 | 0.01 1.00 -1.86 | 0.01 0.01 0.00 | 0.04 0.02 | -2.62 -2.63", "C3 | -1.62 -1.84 -1.88 | 0.00 0.00 0.00 | 0.02 0.02 | -2.64 -2.65", "C4 | 1.65 -1.83 -1.89 | 0.00 0.00 0.00 | 0.03 0.02 | -2.64 -2.65", "C5 | -1.69 1.87 0.59 | -0.01 -0.01 0.01 | 0.06 0.02 | -2.85 -2.89", "C6 | 0.04 0.86 3.34 | -0.02 -0.01 0.01 | 0.10 0.04 | -2.80 -2.86", "C7 | 1.78 1.90 0.59 | -0.05 -0.04 0.01 | 0.44 0.01 | -2.46 -2.89", "Si1 | 1.57 1.80 -1.27 | 0.01 0.00 0.05 | 0.04 0.00 | 2.87 2.88", "Si2 | 1.56 3.59 1.31 | 0.02 -0.05 -0.03 | 0.04 0.00 | 2.87 2.87", "Si3 | 3.13 0.86 1.32 | -0.03 0.04 -0.04 | 0.04 0.00 | 2.87 2.88", "C8 | 3.10 0.88 3.21 | 0.00 0.00 -0.01 | 0.00 0.00 | -2.87 -2.86", "C9 | 4.65 1.77 0.68 | 0.02 -0.01 0.00 | 0.05 0.00 | -2.82 -2.87"]}, "curves_in_HSE06": {"columns": "x | Q in u½Å | the cell's energy in eV above its own minimum, of Ga_Si–Mg_Si(-1) | of Ga_Si–Mg_Si(-2). Brackets mark a point that the curve leaves out, as one charge's electrons are changing their state there or before it, and a dash one that wasn't obtained.", "points": ["-3.35 | -2.45 | 2.588 | –", "-2.45 | -1.79 | 1.394 | –", "-1.60 | -1.17 | 0.601 | (1.350)", "-0.79 | -0.58 | 0.145 | (0.826)", "0.00 | 0.00 | 0.000 | 0.279", "0.25 | 0.18 | 0.014 | 0.159", "0.50 | 0.37 | 0.056 | 0.071", "0.75 | 0.55 | 0.123 | 0.018", "1.00 | 0.73 | (0.210) | 0.000", "1.70 | 1.24 | (0.401) | 0.146", "2.41 | 1.76 | – | 0.609", "3.12 | 2.28 | – | 1.409", "3.86 | 2.82 | – | 2.610"]}, "host_crystal": {"primitive_cell_Å": ["3.0779 0.0000 0.0000", "-1.5390 2.6655 0.0000", "0.0000 0.0000 10.0772"], "supercell_matrix": [[0, 4, 0], [2, -1, -1], [-5, -2, 0]], "nearest_image_Å": 12.3, "means_over_directions_in_r²SCAN": {"optical_permittivity": 6.64, "static_permittivity": 10.0, "mean_longitudinal_optical_phonon_meV": 121}, "masses_of_one_band_and_valley_in_HSE06": {"electron": {"density_of_states": 0.35, "harmonic_mean": 0.34}, "hole": {"density_of_states": 1.6, "harmonic_mean": 0.68}}}, "notes_on_the_results": {"notes_with_values_in_HSE06_unless_they_name_another_method": ["In the search for starts Ga_Si–Mg_Si(-1) had another spin within 0.1 eV, so its spin is undecided.", "In the search for starts this pair at -2 lay above its separated parts at every Fermi level, so there it isn't bound, and would last only while they can't move.", "In HSE06 the range of the hole's barrier includes an extension from a point at which two orbitals seem to mix, which tends to be too high.", "In HSE06 the carrier changes its orbital on the defect between the minima. The curves keep to one orbital, so barriers beyond that change are less sure."]}, "run_times": ["HSE06 relaxation and search for lower electronic states in our DFT code, 3 runs (160 atoms): 26 to 31 s each on one H100.", "HSE06 in our DFT code: both charges' relaxations, the points of both curves, and the searches for lower electronic states (160 atoms): 211 s on one H100.", "HSE06 relaxation of the perfect supercell, and band edges in the primitive cell, in our DFT code (160 atoms): 12 s on one H200.", "HSE06 electron–phonon couplings with the band edges in our DFT code (160 atoms): 125 s on one H100.", "DD-r²SCAN in our DFT code: both charges' relaxations, the points of both curves, and the searches for lower electronic states (160 atoms): 255 s on one H100.", "DD-r²SCAN relaxation of the perfect supercell, and band edges in the primitive cell, in our DFT code (160 atoms): 15 s on one H100.", "HISS in our DFT code: both charges' relaxations, the points of both curves, and the searches for lower electronic states (160 atoms): 430 s on one H100.", "HISS relaxation of the perfect supercell, and band edges in the primitive cell, in our DFT code (160 atoms): 33 s on one H200.", "r²SCAN in our DFT code: both charges' relaxations, the points of both curves, and the searches for lower electronic states (160 atoms): 1,033 s on 32 vCPUs (AMD EPYC 9755).", "r²SCAN relaxation of the perfect supercell, and band edges in the primitive cell, in our DFT code (160 atoms): 17 s on 32 vCPUs (AMD EPYC)."]}